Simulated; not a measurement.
{"formula": "Ta4AlC3", "space_group": "P6_3/mmc", "property": "relaxed structure and ground state", "method": {"name": "r²SCAN+D4", "program": "dft", "in_general": "The crystal is relaxed with density functional theory in a plane-wave PAW code, using r²SCAN+D4, with spin. That is r²SCAN, a meta-GGA functional, with the D4 correction for dispersion forces. DFT starts from a learned potential's guess (PET-MAD or PET-OMat) where that lies near the starting structure, and from the starting structure too where the guess goes far. A few collinear magnetic orders are tried wherever a moment survives, and the relaxation keeps the starting symmetry unless such an order lowers it. All this is at 0 K, for perfectly ordered crystals, without zero-point energy, spin–orbit coupling or a Hubbard U. D4 adds an attraction between pairs of atoms, whose strength goes by their elements, their numbers of neighbours and their estimated charges, and a term for triples. For many elements the pairs' strength can change abruptly with the number of neighbours, which put steps of up to 40 meV per atom in the energies of their measured crystals as we scaled the cells. Such steps turned up with Be, Na, Mg, K, Ca, Cr, Mn, Fe, Co, Ni, Rb, Sr, Tc, Ru, Pd, In, Sn, Cs, Ba, Eu, Re, Os, Tl and Pb, though seldom with some of them. Smaller ones, of up to about 7 meV per atom, also turned up with some of the other elements, most often Mo and W.", "caveats": ["Two forms have this group. This is β, with some Ta in trigonal prisms of C, and α is calculated apart."]}, "values": {"volume_Å3_per_atom": 12.65, "density_g_per_cm3": 12.91, "formation_energy_eV_per_atom": -0.595, "band_gap_eV": 0.0, "magnetic_order": "none"}, "structure": {"cell": {"a": 3.084, "c": 24.576}, "sites": [["Ta", "4f", "1/3", "2/3", 0.0547], ["Ta", "4f", "1/3", "2/3", 0.6594], ["Al", "2c", "1/3", "2/3", 0.25], ["C", "2a", 0, 0, 0], ["C", "4e", 0, 0, 0.1104]], "relaxed_in": "r²SCAN+D4", "starting_structure": "a calculated one from the Materials Project", "before_relaxation": {"space_group": "P6_3/mmc", "cell": {"a": 3.108, "c": 24.682}, "sites": [["Ta", "4f", "1/3", "2/3", 0.0546], ["Ta", "4f", "1/3", "2/3", 0.6592], ["Al", "2c", "1/3", "2/3", 0.25], ["C", "2a", 0, 0, 0], ["C", "4e", 0, 0, 0.1103]]}}, "notes_on_the_results": {"notes": ["Relaxed Ta₄AlC₃: space group P6_3/mmc, 16 atoms in the primitive cell, 12.65 Å³ per atom, 12.91 g/cm³", "Neighbours: Ta1 has 6 C (3 at 2.23 and 3 at 2.25 Å) and 12 Ta (6 at 3.08, 3 at 3.13 and 3 at 3.22 Å) [TaC₆ trigonal prism]. Ta2 has 3 C at 2.15 Å, 3 Al at 2.85 Å and 9 Ta (6 at 3.08 and 3 at 3.13 Å). Al has 6 Ta at 2.85 Å and 6 Al at 3.08 Å [anticuboctahedron]. C1 has 6 Ta at 2.23 Å. C2 has 6 Ta (3 at 2.15 and 3 at 2.25 Å).", "Formation energy: −0.595 eV per atom, from bcc Ta (space group Im-3m), fcc Al (space group Fm-3m) and graphite (space group P6_3/mmc).", "Magnetism: no moments. No lower state came from starting with parallel spins.", "Band gap (r²SCAN+D4): none, so it is a metal. Its electrons could fill whole bands, but these overlap the next by at least 1.72 eV. The density of states at the Fermi level, averaged over about 0.1 eV, is 0.24 per eV per atom."]}, "run_times": {"this_calculation": ["The learned potential PET-MAD, first guess at the structure, which DFT may not use (16 atoms): 8 s on 4 vCPUs (AMD EPYC).", "r²SCAN+D4 single point, 5 runs (16 atoms): from 10 s (288 k-points, light settings) to 39 s (288 k-points, spin-polarised, light settings) on 4 vCPUs (AMD EPYC), summing to 98 s.", "r²SCAN+D4 relaxation, 2 runs (16 atoms): 13 s (288 k-points, 5 steps) and 20 s (512 k-points, 6 steps) on 16 vCPUs (AMD EPYC).", "r²SCAN+D4 single point with band energies (16 atoms, 338 k-points, bands at 116 k-points): 19 s on 16 vCPUs (Intel Xeon).", "Together these used 21 vCPU-minutes."]}}